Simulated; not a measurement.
{"property": "how strain changes a point defect's energies", "host": "B2 NiAl", "formula": "NiAl", "defect": "Sb on a site of Ni", "symbol": "Sb_Ni", "method": "Plane-wave PAW DFT, in a supercell of 128 sites with 6×6×6 k-points, Methfessel–Paxton smearing of 0.2 eV and the defect's own symmetry, at 0 K and without vibrations, dispersion or spin–orbit coupling. It started on that site and was rattled and relaxed, and no other site was searched. PBEsol relaxed the atoms to 0.005 eV/Å without strain, and to 0.01 at each strain of the series. r²SCAN and RPBE each moved the atoms again, without strain. Each method has its own lattice and elastic constants, and its cutoff's middle is 390 eV in PBEsol, 570 eV in r²SCAN and 390 eV in RPBE. Each relaxed cell was searched for lower electronic states of that symmetry. A strained one starts from the unstrained structure and magnetic order, so another form may come lower under strain. Dipoles come from the stress less the perfect supercell's, averaged over the defect's own symmetry.", "known_error": "On about 4×4×4 k-points the main method (PBEsol, or RPBE in Fe, Co and Ni) missed 63 measured volumes of solutes and vacancies in elemental metals by just over 25% of their mean size on average, with every clear sign right, which narrowly fails a mark that was set beforehand. It was worst in iron and for both vacancies that were checked, whose contractions came out about twice the measured ones. No compound was checked. The series' departures from straight lines depend on the k-mesh, and are unsure.", "definitions": "Strain and stress are positive in tension. The conventional cell's a lies along x and its b in the plane of x and y, and tensors are listed as xx, yy, zz, yz, xz and xy. The elastic dipole is minus the formation energy's slope in the strain, with the atoms' chemical potentials fixed. The relaxation volume is that energy's slope in the pressure, where 1 Å³ is 6.24 meV/GPa. It's the crystal's change of volume at a fixed number of sites. An atom's listed neighbours are only its nearest, and may leave out bonds that are over about a tenth longer. Under biaxial strain the crystal is a film on the named plane with a free face, and under uniaxial stress a bar along the named direction with free sides, both by linear elasticity.", "notes": [], "host_crystal": {"space_group": "Pm-3m", "a_b_c_Å": {"PBEsol": [2.862, 2.862, 2.862], "r²SCAN": [2.864, 2.864, 2.864], "RPBE": [2.916, 2.916, 2.916]}, "volume_per_atom_Å3": {"PBEsol": 11.72, "r²SCAN": 11.74, "RPBE": 12.4}, "bulk_modulus_GPa": {"PBEsol": 173, "r²SCAN": 176, "RPBE": 149}, "elastic_constants_in_PBEsol_GPa": {"C11": 225, "C12": 147, "C44": 128}}, "structure_in_PBEsol": {"point_group_within_0.04_Å": "m-3m", "in_words": "One Sb has 8 Al at 2.69 Å and 6 Ni at 2.84 Å, and lies on a site of Ni, which in the perfect crystal has 8 neighbours at a mean 2.48 Å.", "nearest_atoms_Å": ["Sb 0.00 0.00 0.00", "Al 1.55 1.55 1.55", "Al -1.55 1.55 1.55", "Al 1.55 1.55 -1.55", "Al -1.55 1.55 -1.55", "Al -1.55 -1.55 1.55", "Al 1.55 -1.55 1.55", "Al -1.55 -1.55 -1.55", "Al 1.55 -1.55 -1.55", "Ni 0.00 0.00 2.84", "Ni 2.84 0.00 0.00", "Ni -2.84 0.00 0.00", "Ni 0.00 0.00 -2.84", "Ni 0.00 2.84 0.00", "Ni 0.00 -2.84 0.00"]}, "Bader_charges_and_volumes_in_PBEsol": "Sb -1.29 e and 23.0 Å³; the perfect host's Al +1.74 e and 6.2 Å³; the perfect host's Ni -1.74 e and 17.2 Å³", "elastic_dipole_eV": {"PBEsol": [17.3, 17.3, 17.3, 0.0, 0.0, 0.0], "r²SCAN": [17.6, 17.6, 17.6, 0.0, 0.0, 0.0], "RPBE": [16.0, 16.0, 16.0, 0.0, 0.0, 0.0]}, "relaxation_volume_Å3": {"PBEsol": 16.0, "r²SCAN": 16.0, "RPBE": 17.2}, "slopes_of_the_formation_energy": {"meV_per_%_of_biaxial_strain": {"(0 0 1)": {"PBEsol": -120, "r²SCAN": -127, "RPBE": -110}}, "meV_per_%_of_strain_under_uniaxial_stress": {"[1 0 0]": {"PBEsol": -36, "r²SCAN": -39, "RPBE": -33}}}, "agreement_of_the_methods": "Each of the defect's volumes and slopes has 3 methods. Of the 3 that aren't close to zero, they agree on every sign, and their range is a median 13% of the largest size.", "series_in_PBEsol": {"hydrostatic_pressure": {"volume_change_%": [-1.5, 0.0, 1.5], "pressure_GPa": [2.68, 0.0, -2.5], "defect": {"change_in_formation_energy_meV": [263, 0, -256], "mean_distance_from_Sb_to_its_8_nearest_Al_Å": [2.678, 2.693, 2.709]}}, "biaxial_strain_on_(0 0 1)": {"strain_%": [-2.0, -1.0, 0.0, 1.0, 2.0], "stress_GPa": [-3.42, -1.75, 0.0, 1.86, 3.87], "volume_change_per_unit_strain": 0.69, "defect": {"change_in_formation_energy_meV": [232, 118, 0, -127, -258], "mean_distance_from_Sb_to_its_8_nearest_Al_Å": [2.68, 2.687, 2.693, 2.701, 2.71]}}, "uniaxial_stress_along_[1 0 0]": {"strain_%": [-1.0, 0.0, 1.0], "stress_GPa": [-1.16, 0.0, 1.02], "volume_change_per_unit_strain": 0.21, "defect": {"change_in_formation_energy_meV": [33, 0, -38], "mean_distance_from_Sb_to_its_8_nearest_Al_Å": [2.691, 2.693, 2.696]}}}, "run_times": ["PBEsol relaxation, in the DFT code (128 atoms): 66 s on 32 vCPUs (AMD EPYC 9755).", "PBEsol relaxation and search for lower states of the perfect supercell, in the DFT code (128 atoms): 56 s on 32 vCPUs (AMD EPYC).", "PBEsol relaxation and search for lower states, in the DFT code (128 atoms): 100 s on 32 vCPUs (AMD EPYC).", "PBEsol relaxations and searches for lower states under strain of the perfect supercell, in the DFT code, 3 runs (128 atoms): 116 to 393 s each on 32 vCPUs (AMD EPYC).", "PBEsol relaxations and searches for lower states under strain, in the DFT code, 3 runs (128 atoms): 188 to 446 s each on 32 vCPUs (AMD EPYC, AMD EPYC 9755, Intel Xeon).", "r²SCAN relaxation and search for lower states of the perfect supercell, in the DFT code (128 atoms): 123 s on 32 vCPUs (AMD EPYC).", "r²SCAN relaxation and search for lower states, in the DFT code (128 atoms): 200 s on 32 vCPUs (AMD EPYC).", "RPBE relaxation and search for lower states of the perfect supercell, in the DFT code (128 atoms): 76 s on 32 vCPUs (AMD EPYC).", "RPBE relaxation and search for lower states, in the DFT code (128 atoms): 200 s on 32 vCPUs (Intel Xeon)."]}